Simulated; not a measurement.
{"formula": "CuAu5Al4", "space_group": "Immm", "property": "plasma frequency and Fermi velocity", "method": {"name": "r²SCAN", "program": "The DFT code and BoltzTraP2 26.3.1", "known_error": "In our tests on 28 metals, its plasma frequencies missed the measured ones by 13% in the median and were mostly too high, most of all in the magnets Fe and FeSn, at 1.7 and 2.6 times the measured."}, "notes": ["BoltzTraP2 interpolated the bands from 1418 irreducible k-points. The sums over the Fermi surface are at 300 K, without spin–orbit coupling. The plasma frequency is Drude's, unscreened. All electrons are taken to have one mean free path λ, which isn't calculated. Correlations that make electrons heavier are left out."], "values": {"plasma_frequency_eV": 6.57, "rms_fermi_velocity_1e5_m_per_s": 11.1, "resistivity_times_mean_free_path_1e-16_ohm_m2": 13.0, "lowest_plasma_frequency_eV": 5.67, "highest_plasma_frequency_eV": 7.74, "resistivity_times_mean_free_path_along_best_axis_1e-16_ohm_m2": 9.62, "resistivity_times_mean_free_path_along_worst_axis_1e-16_ohm_m2": 17.2}, "structure": {"cell": {"a": 4.101, "b": 7.811, "c": 10.418}, "sites": [["Cu", "2a", 0, 0, 0], ["Au", "2c", 0.5, 0.5, 0], ["Au", "8l", 0, 0.3158, 0.3463], ["Al", "4g", 0, 0.309, 0], ["Al", "4i", 0, 0, 0.2457]], "relaxed_in": "r²SCAN", "starting_structure": "a calculated one from the Alexandria database"}, "ground_state": {"method": "r²SCAN", "program": "dft", "energy_above_hull_meV_per_atom": 79, "magnetic_order": "none"}, "notes_on_the_results": {"notes": ["The plasma frequency is 7.74 eV along a, 6.12 along b and 5.67 along c, with a root mean square of 6.57. On their own k-mesh, these sums have 0.22 states per eV and atom at the Fermi level.", "The resistivity times λ is 9.62 × 10⁻¹⁶ Ω m² along a, 14.5 along b and 17.2 along c, with a harmonic mean of 13.0."]}, "run_times": {"this_property": ["r²SCAN single point with band energies, 8 runs (10 atoms, 288 k-points): from 9 s (bands at 98 k-points) to 27 s (bands at 709 k-points) on 16 vCPUs (AMD EPYC), summing to 2.3 min.", "BoltzTraP2, band interpolation and Boltzmann transport, 4 runs (10 atoms, 5 bands): from 9 s (244 irreducible k-points) to 19 s (1,418 irreducible k-points) on 4 vCPUs (AMD EPYC), summing to 48 s.", "Together these used 40 vCPU-minutes."]}}